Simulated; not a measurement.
{"series": "Ions by the loss of F from MF4, in the gas", "what_changes": "the central atom, M", "about": "These values are gathered from the members' own records, and the series may have further members that aren't given here. A pair of members is compared in the methods that have both. The methods disagree on it if two put it in opposite orders, each by more than any stated margin, and it's otherwise too close to tell if one is within that margin. Signs are counted likewise. A percentage is null where the mean size is within the margin. Agreement between methods doesn't show that they're right.", "quantities": [{"quantity": "the threshold at 0 K of dissociative attachment, with the electron on what is lost, in eV", "methods_and_checks": ["A threshold is the least energy that an electron has to bring for the parts at rest, with no barrier or resonance calculated, and a negative one means that the step gives out energy. Single points in PySCF, in a triple-zeta basis with diffuse functions (quadruple zeta for CCSD(T)), on ωB97X-D3(BJ) structures, with a shared spin–orbit shift and, unless the value is vertical, zero-point energy. A member may never have been made. Each ion has the lowest form that any start reached. Other isomers weren't searched for, and may lie lower. Thresholds of attachment aren't checked against measurements."], "members": [{"member": "e⁻ + TiF4 → TiF3 + F⁻", "ωB97M-V": 2.24, "PBE0-D3(BJ)": 2.37, "r²SCAN-D4": 2.73, "B2GP-PLYP-D3(BJ)": 2.35, "CCSD(T)": 2.42}, {"member": "e⁻ + ZrF4 → ZrF3 + F⁻", "ωB97M-V": 3.37, "PBE0-D3(BJ)": 3.35, "r²SCAN-D4": 3.42, "B2GP-PLYP-D3(BJ)": 3.35, "CCSD(T)": 3.41}, {"member": "e⁻ + HfF4 → HfF3 + F⁻", "ωB97M-V": 3.6, "PBE0-D3(BJ)": 3.54, "r²SCAN-D4": 3.62, "B2GP-PLYP-D3(BJ)": 3.56, "CCSD(T)": 3.61}, {"member": "e⁻ + VF4 → VF3 + F⁻", "note": "VF4 keeps 1 imaginary mode, of up to 88i cm⁻¹, which pushing the atoms that way didn't remove.", "ωB97M-V": 1.19, "PBE0-D3(BJ)": 1.33, "r²SCAN-D4": 1.77, "B2GP-PLYP-D3(BJ)": 1.29, "CCSD(T)": 1.34}, {"member": "e⁻ + NbF4 → NbF3 + F⁻", "note": "The singlet of NbF3 lies too close to its triplet to be sure of its spin.", "ωB97M-V": 2.35, "PBE0-D3(BJ)": 2.38, "r²SCAN-D4": 2.54, "B2GP-PLYP-D3(BJ)": 2.35, "CCSD(T)": 2.36}, {"member": "e⁻ + CrF4 → CrF3 + F⁻", "ωB97M-V": 0.37, "PBE0-D3(BJ)": 0.45, "r²SCAN-D4": 1.07, "B2GP-PLYP-D3(BJ)": 0.43, "CCSD(T)": 0.45}, {"member": "e⁻ + MoF4 → MoF3 + F⁻", "ωB97M-V": 1.15, "PBE0-D3(BJ)": 1.22, "r²SCAN-D4": 1.42, "B2GP-PLYP-D3(BJ)": 1.16, "CCSD(T)": 1.11}, {"member": "e⁻ + WF4 → WF3 + F⁻", "note": "The doublet of WF3 lies too close to its quartet to be sure of its spin.", "ωB97M-V": 2.17, "PBE0-D3(BJ)": 1.98, "r²SCAN-D4": 2.27, "B2GP-PLYP-D3(BJ)": 2.12, "CCSD(T)": 2.11}, {"member": "e⁻ + MnF4 → MnF3 + F⁻", "note": "CCSD(T) is unsure, since its triples move it by 0.64 eV for this value.", "ωB97M-V": -1.08, "PBE0-D3(BJ)": -0.93, "r²SCAN-D4": -0.21, "B2GP-PLYP-D3(BJ)": -1.06, "CCSD(T)": -1.01}, {"member": "e⁻ + ReF4 → ReF3 + F⁻", "ωB97M-V": 1.23, "PBE0-D3(BJ)": 1.45, "r²SCAN-D4": 1.59, "B2GP-PLYP-D3(BJ)": 1.24, "CCSD(T)": 1.26}, {"member": "e⁻ + RuF4 → RuF3 + F⁻", "ωB97M-V": -0.06, "PBE0-D3(BJ)": 0.24, "r²SCAN-D4": 0.68, "B2GP-PLYP-D3(BJ)": 0.09, "CCSD(T)": 0.16}, {"member": "e⁻ + OsF4 → OsF3 + F⁻", "note": "The methods disagree on the spin of OsF4: the triplet is lower in r²SCAN-D4, by up to 0.07 eV. The relaxed OsF4 is taken as the quintet in every method.", "ωB97M-V": 0.86, "PBE0-D3(BJ)": 1.08, "r²SCAN-D4": 1.19, "B2GP-PLYP-D3(BJ)": 0.89, "CCSD(T)": 0.97}, {"member": "e⁻ + CoF4 → CoF3 + F⁻", "ωB97M-V": -1.83, "PBE0-D3(BJ)": -1.51, "r²SCAN-D4": -0.75, "B2GP-PLYP-D3(BJ)": -1.62, "CCSD(T)": -1.63}, {"member": "e⁻ + RhF4 → RhF3 + F⁻", "ωB97M-V": -0.8, "PBE0-D3(BJ)": -0.49, "r²SCAN-D4": 0.05, "B2GP-PLYP-D3(BJ)": -0.63, "CCSD(T)": -0.66}, {"member": "e⁻ + IrF4 → IrF3 + F⁻", "ωB97M-V": 0.43, "PBE0-D3(BJ)": 0.64, "r²SCAN-D4": 1.0, "B2GP-PLYP-D3(BJ)": 0.45, "CCSD(T)": 0.46}, {"member": "e⁻ + PdF4 → PdF3 + F⁻", "ωB97M-V": -1.92, "PBE0-D3(BJ)": -1.59, "r²SCAN-D4": -1.06, "B2GP-PLYP-D3(BJ)": -1.73, "CCSD(T)": -1.88}, {"member": "e⁻ + PtF4 → PtF3 + F⁻", "ωB97M-V": -0.47, "PBE0-D3(BJ)": -0.16, "r²SCAN-D4": 0.28, "B2GP-PLYP-D3(BJ)": -0.38, "CCSD(T)": -0.41}, {"member": "e⁻ + CF4 → CF3 + F⁻", "ωB97M-V": 2.26, "PBE0-D3(BJ)": 2.18, "r²SCAN-D4": 2.11, "B2GP-PLYP-D3(BJ)": 2.07, "CCSD(T)": 2.22}, {"member": "e⁻ + SiF4 → SiF3 + F⁻", "ωB97M-V": 3.68, "PBE0-D3(BJ)": 3.52, "r²SCAN-D4": 3.56, "B2GP-PLYP-D3(BJ)": 3.59, "CCSD(T)": 3.75}, {"member": "e⁻ + GeF4 → GeF3 + F⁻", "ωB97M-V": 1.86, "PBE0-D3(BJ)": 1.86, "r²SCAN-D4": 1.88, "B2GP-PLYP-D3(BJ)": 1.93, "CCSD(T)": 2.09}, {"member": "e⁻ + SnF4 → SnF3 + F⁻", "ωB97M-V": 1.17, "PBE0-D3(BJ)": 1.15, "r²SCAN-D4": 1.17, "B2GP-PLYP-D3(BJ)": 1.14, "CCSD(T)": 1.33}, {"member": "e⁻ + PbF4 → PbF3 + F⁻", "ωB97M-V": -0.28, "PBE0-D3(BJ)": -0.35, "r²SCAN-D4": -0.34, "B2GP-PLYP-D3(BJ)": -0.39, "CCSD(T)": -0.14}, {"member": "e⁻ + PF4 → PF3 + F⁻", "ωB97M-V": -1.03, "PBE0-D3(BJ)": -0.75, "r²SCAN-D4": -0.57, "B2GP-PLYP-D3(BJ)": -1.0, "CCSD(T)": -1.02}, {"member": "e⁻ + AsF4 → AsF3 + F⁻", "ωB97M-V": -1.91, "PBE0-D3(BJ)": -1.72, "r²SCAN-D4": -1.57, "B2GP-PLYP-D3(BJ)": -1.94, "CCSD(T)": -1.89}, {"member": "e⁻ + SbF4 → SbF3 + F⁻", "ωB97M-V": -1.7, "PBE0-D3(BJ)": -1.56, "r²SCAN-D4": -1.4, "B2GP-PLYP-D3(BJ)": -1.74, "CCSD(T)": -1.64}, {"member": "e⁻ + BiF4 → BiF3 + F⁻", "ωB97M-V": -2.39, "PBE0-D3(BJ)": -2.17, "r²SCAN-D4": -2.02, "B2GP-PLYP-D3(BJ)": -2.47, "CCSD(T)": -2.49}, {"member": "e⁻ + SF4 → SF3 + F⁻", "ωB97M-V": 0.72, "PBE0-D3(BJ)": 0.66, "r²SCAN-D4": 0.67, "B2GP-PLYP-D3(BJ)": 0.55, "CCSD(T)": 0.73}, {"member": "e⁻ + SeF4 → SeF3 + F⁻", "ωB97M-V": 0.52, "PBE0-D3(BJ)": 0.53, "r²SCAN-D4": 0.58, "B2GP-PLYP-D3(BJ)": 0.44, "CCSD(T)": 0.64}, {"member": "e⁻ + TeF4 → TeF3 + F⁻", "ωB97M-V": 0.99, "PBE0-D3(BJ)": 1.0, "r²SCAN-D4": 1.09, "B2GP-PLYP-D3(BJ)": 0.95, "CCSD(T)": 1.18}, {"member": "e⁻ + ClF4 → ClF3 + F⁻", "ωB97M-V": -2.81, "PBE0-D3(BJ)": -2.48, "r²SCAN-D4": -2.13, "B2GP-PLYP-D3(BJ)": -2.89, "CCSD(T)": -2.92}, {"member": "e⁻ + BrF4 → BrF3 + F⁻", "ωB97M-V": -2.27, "PBE0-D3(BJ)": -1.97, "r²SCAN-D4": -1.68, "B2GP-PLYP-D3(BJ)": -2.32, "CCSD(T)": -2.35}, {"member": "e⁻ + IF4 → IF3 + F⁻", "ωB97M-V": -1.52, "PBE0-D3(BJ)": -1.28, "r²SCAN-D4": -1.03, "B2GP-PLYP-D3(BJ)": -1.53, "CCSD(T)": -1.51}, {"member": "e⁻ + XeF4 → XeF3 + F⁻", "note": "ωB97M-V is 0.35 eV from CCSD(T) for this value, so the main value is unsure.", "ωB97M-V": -1.19, "PBE0-D3(BJ)": -1.06, "r²SCAN-D4": -0.88, "B2GP-PLYP-D3(BJ)": -1.03, "CCSD(T)": -0.84}], "agreement": {"margin": 0.05, "all methods": {"on_each_member's_sign": {"agree": 30, "disagree": 2, "too_close_to_tell": 1}, "on_each_pair's_order": {"agree": 495, "disagree": 24, "too_close_to_tell": 9}}, "PBE0-D3(BJ) against ωB97M-V": {"on_each_member's_sign": {"agree": 32, "disagree": 1}, "on_each_pair's_order": {"agree": 513, "disagree": 3, "too_close_to_tell": 12}, "mean_difference": 0.122, "mean_absolute_difference_as_percent_of_the_mean_size": 10.4, "mean_absolute_difference_in_changes_between_members_as_percent_of_their_mean_size": 8.4}, "r²SCAN-D4 against ωB97M-V": {"on_each_member's_sign": {"agree": 30, "disagree": 2, "too_close_to_tell": 1}, "on_each_pair's_order": {"agree": 500, "disagree": 17, "too_close_to_tell": 11}, "mean_difference": 0.368, "mean_absolute_difference_as_percent_of_the_mean_size": 25.1, "mean_absolute_difference_in_changes_between_members_as_percent_of_their_mean_size": 18.2}, "B2GP-PLYP-D3(BJ) against ωB97M-V": {"on_each_member's_sign": {"agree": 32, "disagree": 1}, "on_each_pair's_order": {"agree": 510, "disagree": 1, "too_close_to_tell": 17}, "mean_difference": 0.0097, "mean_absolute_difference_as_percent_of_the_mean_size": 4.9, "mean_absolute_difference_in_changes_between_members_as_percent_of_their_mean_size": 5.3}, "CCSD(T) against ωB97M-V": {"on_each_member's_sign": {"agree": 32, "disagree": 1}, "on_each_pair's_order": {"agree": 513, "disagree": 5, "too_close_to_tell": 10}, "mean_difference": 0.07, "mean_absolute_difference_as_percent_of_the_mean_size": 6.2, "mean_absolute_difference_in_changes_between_members_as_percent_of_their_mean_size": 5.6}}}, {"quantity": "the threshold at 0 K of dissociative ionisation, in eV", "methods_and_checks": ["A threshold is the least energy that an electron has to bring for the parts at rest, with no barrier or resonance calculated, and a negative one means that the step gives out energy. Single points in PySCF, in a triple-zeta basis with diffuse functions (quadruple zeta for CCSD(T)), on ωB97X-D3(BJ) structures, with a shared spin–orbit shift and, unless the value is vertical, zero-point energy. A member may never have been made. Each ion has the lowest form that any start reached. Other isomers weren't searched for, and may lie lower. The check that follows covers only the members that are marked as within it. On 16 measured thresholds of dissociative ionisation (of halomethanes, three hydrides and three carbonyls), ωB97M-V is off by a mean of 0.25 eV (2.1%), which passes the limit of 3% that was set beforehand, as do its trends."], "members": [{"member": "e⁻ + TiF4 → TiF3⁺ + F + 2 e⁻", "ωB97M-V": 15.04, "PBE0-D3(BJ)": 14.96, "r²SCAN-D4": 15.06, "B2GP-PLYP-D3(BJ)": 15.06, "CCSD(T)": 15.17}, {"member": "e⁻ + ZrF4 → ZrF3⁺ + F + 2 e⁻", "ωB97M-V": 14.59, "PBE0-D3(BJ)": 14.49, "r²SCAN-D4": 14.56, "B2GP-PLYP-D3(BJ)": 14.65, "CCSD(T)": 14.69}, {"member": "e⁻ + HfF4 → HfF3⁺ + F + 2 e⁻", "ωB97M-V": 14.93, "PBE0-D3(BJ)": 14.81, "r²SCAN-D4": 14.95, "B2GP-PLYP-D3(BJ)": 14.97, "CCSD(T)": 14.98}, {"member": "e⁻ + VF4 → VF3⁺ + F + 2 e⁻", "note": "VF4 keeps 1 imaginary mode, of up to 88i cm⁻¹, which pushing the atoms that way didn't remove.", "ωB97M-V": 14.73, "PBE0-D3(BJ)": 14.66, "r²SCAN-D4": 14.7, "B2GP-PLYP-D3(BJ)": 14.66, "CCSD(T)": 14.79}, {"member": "e⁻ + NbF4 → NbF3⁺ + F + 2 e⁻", "ωB97M-V": 14.02, "PBE0-D3(BJ)": 13.94, "r²SCAN-D4": 14.01, "B2GP-PLYP-D3(BJ)": 13.99, "CCSD(T)": 14.03}, {"member": "e⁻ + CrF4 → CrF3⁺ + F + 2 e⁻", "ωB97M-V": 15.14, "PBE0-D3(BJ)": 15.08, "r²SCAN-D4": 15.2, "B2GP-PLYP-D3(BJ)": 15.11, "CCSD(T)": 15.28}, {"member": "e⁻ + MoF4 → MoF3⁺ + F + 2 e⁻", "ωB97M-V": 14.03, "PBE0-D3(BJ)": 13.97, "r²SCAN-D4": 14.02, "B2GP-PLYP-D3(BJ)": 14.01, "CCSD(T)": 14.01}, {"member": "e⁻ + WF4 → WF3⁺ + F + 2 e⁻", "note": "The methods disagree on the spin of WF3⁺: the triplet is lower in PBE0-D3(BJ) and B2GP-PLYP-D3(BJ), by up to 0.09 eV. The relaxed WF3⁺ is taken as the singlet in every method. In ωB97M-V, WF3⁺ is a mixture of spins (⟨S²⟩ is 0.47, against 0.00 for a pure singlet), and no energy is corrected for that.", "ωB97M-V": 13.88, "PBE0-D3(BJ)": 13.72, "r²SCAN-D4": 13.83, "B2GP-PLYP-D3(BJ)": 13.9, "CCSD(T)": 13.96}, {"member": "e⁻ + MnF4 → MnF3⁺ + F + 2 e⁻", "ωB97M-V": 14.18, "PBE0-D3(BJ)": 14.0, "r²SCAN-D4": 14.23, "B2GP-PLYP-D3(BJ)": 14.01, "CCSD(T)": 14.18}, {"member": "e⁻ + ReF4 → ReF3⁺ + F + 2 e⁻", "ωB97M-V": 13.58, "PBE0-D3(BJ)": 13.48, "r²SCAN-D4": 13.65, "B2GP-PLYP-D3(BJ)": 13.53, "CCSD(T)": 13.56}, {"member": "e⁻ + RuF4 → RuF3⁺ + F + 2 e⁻", "note": "The methods disagree on the spin of RuF3⁺: the quintet is lower in PBE0-D3(BJ) and r²SCAN-D4, by up to 0.10 eV. The relaxed RuF3⁺ is taken as the triplet in every method.", "ωB97M-V": 13.99, "PBE0-D3(BJ)": 14.06, "r²SCAN-D4": 14.31, "B2GP-PLYP-D3(BJ)": 14.03, "CCSD(T)": 14.19}, {"member": "e⁻ + OsF4 → OsF3⁺ + F + 2 e⁻", "note": "The methods disagree on the spin of OsF4: the triplet is lower in r²SCAN-D4, by up to 0.07 eV. The relaxed OsF4 is taken as the quintet in every method.", "ωB97M-V": 13.94, "PBE0-D3(BJ)": 13.96, "r²SCAN-D4": 13.98, "B2GP-PLYP-D3(BJ)": 13.9, "CCSD(T)": 14.08}, {"member": "e⁻ + CoF4 → CoF3⁺ + F + 2 e⁻", "note": "The quartet of CoF3⁺ lies too close to its sextet to be sure of its spin.", "ωB97M-V": 14.84, "PBE0-D3(BJ)": 14.75, "r²SCAN-D4": 14.95, "B2GP-PLYP-D3(BJ)": 14.83, "CCSD(T)": 15.03}, {"member": "e⁻ + RhF4 → RhF3⁺ + F + 2 e⁻", "note": "The methods disagree on the spin of RhF3⁺: the quartet is lower in PBE0-D3(BJ) and r²SCAN-D4, by up to 0.16 eV. The relaxed RhF3⁺ is taken as the doublet in every method.", "ωB97M-V": 14.18, "PBE0-D3(BJ)": 14.25, "r²SCAN-D4": 14.62, "B2GP-PLYP-D3(BJ)": 14.14, "CCSD(T)": 14.24}, {"member": "e⁻ + IrF4 → IrF3⁺ + F + 2 e⁻", "note": "The methods disagree on the spin of IrF3⁺: the quartet is lower in PBE0-D3(BJ) and r²SCAN-D4, by up to 0.18 eV. The relaxed IrF3⁺ is taken as the doublet in every method. The spin–orbit shift, which is only rough for a transition metal's ions, is 0.40 eV for this value.", "ωB97M-V": 14.6, "PBE0-D3(BJ)": 14.6, "r²SCAN-D4": 14.92, "B2GP-PLYP-D3(BJ)": 14.54, "CCSD(T)": 14.63}, {"member": "e⁻ + PdF4 → PdF3⁺ + F + 2 e⁻", "note": "The methods disagree on the spin of PdF3⁺: the triplet is lower in PBE0-D3(BJ) and r²SCAN-D4, by up to 0.51 eV. The relaxed PdF3⁺ is taken as the singlet in every method.", "ωB97M-V": 13.96, "PBE0-D3(BJ)": 14.15, "r²SCAN-D4": 14.52, "B2GP-PLYP-D3(BJ)": 13.97, "CCSD(T)": 13.79}, {"member": "e⁻ + PtF4 → PtF3⁺ + F + 2 e⁻", "note": "The methods disagree on the spin of PtF3⁺: the singlet is lower in B2GP-PLYP-D3(BJ), by up to 0.05 eV. The relaxed PtF3⁺ is taken as the triplet in every method.", "ωB97M-V": 14.63, "PBE0-D3(BJ)": 14.57, "r²SCAN-D4": 14.75, "B2GP-PLYP-D3(BJ)": 14.53, "CCSD(T)": 14.62}, {"member": "e⁻ + CF4 → CF3⁺ + F + 2 e⁻", "note": "It's within the check.", "ωB97M-V": 14.51, "PBE0-D3(BJ)": 14.48, "r²SCAN-D4": 14.51, "B2GP-PLYP-D3(BJ)": 14.5, "CCSD(T)": 14.6}, {"member": "e⁻ + SiF4 → SiF3⁺ + F + 2 e⁻", "ωB97M-V": 16.02, "PBE0-D3(BJ)": 15.98, "r²SCAN-D4": 16.09, "B2GP-PLYP-D3(BJ)": 16.06, "CCSD(T)": 16.17}, {"member": "e⁻ + GeF4 → GeF3⁺ + F + 2 e⁻", "ωB97M-V": 15.32, "PBE0-D3(BJ)": 15.23, "r²SCAN-D4": 15.37, "B2GP-PLYP-D3(BJ)": 15.36, "CCSD(T)": 15.46}, {"member": "e⁻ + SnF4 → SnF3⁺ + F + 2 e⁻", "ωB97M-V": 14.65, "PBE0-D3(BJ)": 14.53, "r²SCAN-D4": 14.67, "B2GP-PLYP-D3(BJ)": 14.66, "CCSD(T)": 14.77}, {"member": "e⁻ + PbF4 → PbF3⁺ + F + 2 e⁻", "ωB97M-V": 13.94, "PBE0-D3(BJ)": 13.8, "r²SCAN-D4": 13.91, "B2GP-PLYP-D3(BJ)": 13.88, "CCSD(T)": 13.95}, {"member": "e⁻ + PF4 → PF3⁺ + F + 2 e⁻", "ωB97M-V": 13.7, "PBE0-D3(BJ)": 13.65, "r²SCAN-D4": 13.74, "B2GP-PLYP-D3(BJ)": 13.61, "CCSD(T)": 13.66}, {"member": "e⁻ + AsF4 → AsF3⁺ + F + 2 e⁻", "ωB97M-V": 13.75, "PBE0-D3(BJ)": 13.71, "r²SCAN-D4": 13.83, "B2GP-PLYP-D3(BJ)": 13.72, "CCSD(T)": 13.73}, {"member": "e⁻ + SbF4 → SbF3⁺ + F + 2 e⁻", "ωB97M-V": 13.63, "PBE0-D3(BJ)": 13.56, "r²SCAN-D4": 13.69, "B2GP-PLYP-D3(BJ)": 13.59, "CCSD(T)": 13.64}, {"member": "e⁻ + BiF4 → BiF3⁺ + F + 2 e⁻", "ωB97M-V": 13.42, "PBE0-D3(BJ)": 13.36, "r²SCAN-D4": 13.43, "B2GP-PLYP-D3(BJ)": 13.39, "CCSD(T)": 13.33}, {"member": "e⁻ + SF4 → SF3⁺ + F + 2 e⁻", "ωB97M-V": 12.33, "PBE0-D3(BJ)": 12.33, "r²SCAN-D4": 12.47, "B2GP-PLYP-D3(BJ)": 12.26, "CCSD(T)": 12.29}, {"member": "e⁻ + SeF4 → SeF3⁺ + F + 2 e⁻", "ωB97M-V": 12.63, "PBE0-D3(BJ)": 12.61, "r²SCAN-D4": 12.75, "B2GP-PLYP-D3(BJ)": 12.59, "CCSD(T)": 12.63}, {"member": "e⁻ + TeF4 → TeF3⁺ + F + 2 e⁻", "ωB97M-V": 12.82, "PBE0-D3(BJ)": 12.75, "r²SCAN-D4": 12.89, "B2GP-PLYP-D3(BJ)": 12.77, "CCSD(T)": 12.83}, {"member": "e⁻ + ClF4 → ClF3⁺ + F + 2 e⁻", "ωB97M-V": 12.9, "PBE0-D3(BJ)": 12.97, "r²SCAN-D4": 13.23, "B2GP-PLYP-D3(BJ)": 12.98, "CCSD(T)": 12.93}, {"member": "e⁻ + BrF4 → BrF3⁺ + F + 2 e⁻", "ωB97M-V": 13.06, "PBE0-D3(BJ)": 13.12, "r²SCAN-D4": 13.32, "B2GP-PLYP-D3(BJ)": 13.11, "CCSD(T)": 13.06}, {"member": "e⁻ + IF4 → IF3⁺ + F + 2 e⁻", "ωB97M-V": 12.92, "PBE0-D3(BJ)": 12.94, "r²SCAN-D4": 13.09, "B2GP-PLYP-D3(BJ)": 12.92, "CCSD(T)": 12.93}, {"member": "e⁻ + XeF4 → XeF3⁺ + F + 2 e⁻", "ωB97M-V": 12.95, "PBE0-D3(BJ)": 13.06, "r²SCAN-D4": 13.27, "B2GP-PLYP-D3(BJ)": 13.09, "CCSD(T)": 13.01}], "agreement": {"margin": 0.05, "all methods": {"on_each_member's_sign": {"agree": 33, "disagree": 0}, "on_each_pair's_order": {"agree": 473, "disagree": 16, "too_close_to_tell": 39}}, "PBE0-D3(BJ) against ωB97M-V": {"on_each_member's_sign": {"agree": 33, "disagree": 0}, "on_each_pair's_order": {"agree": 496, "disagree": 4, "too_close_to_tell": 28}, "mean_difference": -0.0388, "mean_absolute_difference_as_percent_of_the_mean_size": 0.5, "mean_absolute_difference_in_changes_between_members_as_percent_of_their_mean_size": 9.1}, "r²SCAN-D4 against ωB97M-V": {"on_each_member's_sign": {"agree": 33, "disagree": 0}, "on_each_pair's_order": {"agree": 487, "disagree": 7, "too_close_to_tell": 34}, "mean_difference": 0.112, "mean_absolute_difference_as_percent_of_the_mean_size": 0.9, "mean_absolute_difference_in_changes_between_members_as_percent_of_their_mean_size": 15.8}, "B2GP-PLYP-D3(BJ) against ωB97M-V": {"on_each_member's_sign": {"agree": 33, "disagree": 0}, "on_each_pair's_order": {"agree": 492, "disagree": 0, "too_close_to_tell": 36}, "mean_difference": -0.0148, "mean_absolute_difference_as_percent_of_the_mean_size": 0.3, "mean_absolute_difference_in_changes_between_members_as_percent_of_their_mean_size": 6.7}, "CCSD(T) against ωB97M-V": {"on_each_member's_sign": {"agree": 33, "disagree": 0}, "on_each_pair's_order": {"agree": 495, "disagree": 2, "too_close_to_tell": 31}, "mean_difference": 0.0427, "mean_absolute_difference_as_percent_of_the_mean_size": 0.5, "mean_absolute_difference_in_changes_between_members_as_percent_of_their_mean_size": 9.3}}}, {"quantity": "the threshold at 0 K of dissociative attachment, with the electron on what remains, in eV", "methods_and_checks": ["A threshold is the least energy that an electron has to bring for the parts at rest, with no barrier or resonance calculated, and a negative one means that the step gives out energy. Single points in PySCF, in a triple-zeta basis with diffuse functions (quadruple zeta for CCSD(T)), on ωB97X-D3(BJ) structures, with a shared spin–orbit shift and, unless the value is vertical, zero-point energy. A member may never have been made. Each ion has the lowest form that any start reached. Other isomers weren't searched for, and may lie lower. Thresholds of attachment aren't checked against measurements."], "members": [{"member": "e⁻ + TiF4 → TiF3⁻ + F", "note": "In the reference determinant of CCSD(T), TiF3⁻ is a mixture of spins (⟨S²⟩ is 0.57, against 0.00 for a pure singlet), which makes CCSD(T) less sure.", "ωB97M-V": 4.51, "PBE0-D3(BJ)": 4.7, "r²SCAN-D4": 5.16, "B2GP-PLYP-D3(BJ)": 4.79, "CCSD(T)": 4.78}, {"member": "e⁻ + ZrF4 → ZrF3⁻ + F", "ωB97M-V": 5.7, "PBE0-D3(BJ)": 5.68, "r²SCAN-D4": 5.88, "B2GP-PLYP-D3(BJ)": 5.69, "CCSD(T)": 5.63}, {"member": "e⁻ + HfF4 → HfF3⁻ + F", "ωB97M-V": 5.7, "PBE0-D3(BJ)": 5.64, "r²SCAN-D4": 5.88, "B2GP-PLYP-D3(BJ)": 5.69, "CCSD(T)": 5.63}, {"member": "e⁻ + VF4 → VF3⁻ + F", "note": "CCSD(T) is unsure, since its triples move it by 0.85 eV for this value. VF4 keeps 1 imaginary mode, of up to 88i cm⁻¹, which pushing the atoms that way didn't remove.", "ωB97M-V": 2.73, "PBE0-D3(BJ)": 2.8, "r²SCAN-D4": 3.53, "B2GP-PLYP-D3(BJ)": 2.87, "CCSD(T)": 2.95}, {"member": "e⁻ + NbF4 → NbF3⁻ + F", "note": "The methods disagree on the spin of NbF3⁻: the quartet is lower in PBE0-D3(BJ) and r²SCAN-D4, by up to 0.12 eV. The relaxed NbF3⁻ is taken as the doublet in every method.", "ωB97M-V": 4.63, "PBE0-D3(BJ)": 4.68, "r²SCAN-D4": 4.92, "B2GP-PLYP-D3(BJ)": 4.64, "CCSD(T)": 4.57}, {"member": "e⁻ + CrF4 → CrF3⁻ + F", "note": "CCSD(T) is unsure, since its triples move it by 1.01 eV for this value.", "ωB97M-V": 1.26, "PBE0-D3(BJ)": 1.41, "r²SCAN-D4": 2.32, "B2GP-PLYP-D3(BJ)": 1.28, "CCSD(T)": 1.38}, {"member": "e⁻ + MoF4 → MoF3⁻ + F", "note": "The triplet of MoF3⁻ lies too close to its quintet to be sure of its spin.", "ωB97M-V": 3.3, "PBE0-D3(BJ)": 3.24, "r²SCAN-D4": 3.53, "B2GP-PLYP-D3(BJ)": 3.29, "CCSD(T)": 3.18}, {"member": "e⁻ + WF4 → WF3⁻ + F", "ωB97M-V": 4.25, "PBE0-D3(BJ)": 4.11, "r²SCAN-D4": 4.45, "B2GP-PLYP-D3(BJ)": 4.22, "CCSD(T)": 4.14}, {"member": "e⁻ + MnF4 → MnF3⁻ + F", "note": "CCSD(T) is unsure, since its triples move it by 1.15 eV for this value.", "ωB97M-V": -1.23, "PBE0-D3(BJ)": -1.03, "r²SCAN-D4": 0.21, "B2GP-PLYP-D3(BJ)": -1.39, "CCSD(T)": -1.28}, {"member": "e⁻ + ReF4 → ReF3⁻ + F", "ωB97M-V": 2.68, "PBE0-D3(BJ)": 2.84, "r²SCAN-D4": 3.13, "B2GP-PLYP-D3(BJ)": 2.71, "CCSD(T)": 2.64}, {"member": "e⁻ + RuF4 → RuF3⁻ + F", "ωB97M-V": 0.29, "PBE0-D3(BJ)": 0.67, "r²SCAN-D4": 1.3, "B2GP-PLYP-D3(BJ)": 0.43, "CCSD(T)": 0.39}, {"member": "e⁻ + OsF4 → OsF3⁻ + F", "note": "The methods disagree on the spin of OsF4: the triplet is lower in r²SCAN-D4, by up to 0.07 eV. The relaxed OsF4 is taken as the quintet in every method.", "ωB97M-V": 1.57, "PBE0-D3(BJ)": 1.78, "r²SCAN-D4": 2.04, "B2GP-PLYP-D3(BJ)": 1.62, "CCSD(T)": 1.56}, {"member": "e⁻ + CoF4 → CoF3⁻ + F", "note": "CCSD(T) is unsure, since its triples move it by 1.00 eV for this value. In B2GP-PLYP-D3(BJ), CoF3⁻ slid away from the electronic state that it started in.", "ωB97M-V": -2.35, "PBE0-D3(BJ)": -1.92, "r²SCAN-D4": -0.6, "B2GP-PLYP-D3(BJ)": -2.23, "CCSD(T)": -2.05}, {"member": "e⁻ + RhF4 → RhF3⁻ + F", "note": "The methods disagree on the spin of RhF3⁻: the quartet is lower in B2GP-PLYP-D3(BJ), by up to 0.04 eV. The relaxed RhF3⁻ is taken as the doublet in every method. CCSD(T) is unsure, since its triples move it by 0.69 eV for this value.", "ωB97M-V": -1.18, "PBE0-D3(BJ)": -0.66, "r²SCAN-D4": 0.2, "B2GP-PLYP-D3(BJ)": -0.81, "CCSD(T)": -0.9}, {"member": "e⁻ + IrF4 → IrF3⁻ + F", "note": "The doublet of IrF3⁻ lies too close to its quartet to be sure of its spin.", "ωB97M-V": 0.82, "PBE0-D3(BJ)": 1.03, "r²SCAN-D4": 1.51, "B2GP-PLYP-D3(BJ)": 0.85, "CCSD(T)": 0.79}, {"member": "e⁻ + PdF4 → PdF3⁻ + F", "note": "CCSD(T) is unsure, since its triples move it by 0.69 eV for this value.", "ωB97M-V": -3.36, "PBE0-D3(BJ)": -2.84, "r²SCAN-D4": -1.91, "B2GP-PLYP-D3(BJ)": -3.06, "CCSD(T)": -3.31}, {"member": "e⁻ + PtF4 → PtF3⁻ + F", "ωB97M-V": -1.0, "PBE0-D3(BJ)": -0.61, "r²SCAN-D4": 0.11, "B2GP-PLYP-D3(BJ)": -0.9, "CCSD(T)": -0.99}, {"member": "e⁻ + CF4 → CF3⁻ + F", "ωB97M-V": 3.76, "PBE0-D3(BJ)": 3.9, "r²SCAN-D4": 3.89, "B2GP-PLYP-D3(BJ)": 3.77, "CCSD(T)": 3.8}, {"member": "e⁻ + SiF4 → SiF3⁻ + F", "ωB97M-V": 4.47, "PBE0-D3(BJ)": 4.45, "r²SCAN-D4": 4.68, "B2GP-PLYP-D3(BJ)": 4.64, "CCSD(T)": 4.71}, {"member": "e⁻ + GeF4 → GeF3⁻ + F", "ωB97M-V": 1.39, "PBE0-D3(BJ)": 1.42, "r²SCAN-D4": 1.55, "B2GP-PLYP-D3(BJ)": 1.54, "CCSD(T)": 1.66}, {"member": "e⁻ + SnF4 → SnF3⁻ + F", "ωB97M-V": 0.37, "PBE0-D3(BJ)": 0.34, "r²SCAN-D4": 0.49, "B2GP-PLYP-D3(BJ)": 0.31, "CCSD(T)": 0.5}, {"member": "e⁻ + PbF4 → PbF3⁻ + F", "ωB97M-V": -1.95, "PBE0-D3(BJ)": -1.98, "r²SCAN-D4": -1.83, "B2GP-PLYP-D3(BJ)": -2.17, "CCSD(T)": -1.94}, {"member": "e⁻ + PF4 → PF3⁻ + F", "ωB97M-V": 2.66, "PBE0-D3(BJ)": 2.68, "r²SCAN-D4": 2.89, "B2GP-PLYP-D3(BJ)": 2.7, "CCSD(T)": 2.77}, {"member": "e⁻ + AsF4 → AsF3⁻ + F", "ωB97M-V": 0.78, "PBE0-D3(BJ)": 0.79, "r²SCAN-D4": 1.0, "B2GP-PLYP-D3(BJ)": 0.78, "CCSD(T)": 0.94}, {"member": "e⁻ + SbF4 → SbF3⁻ + F", "ωB97M-V": 0.61, "PBE0-D3(BJ)": 0.61, "r²SCAN-D4": 0.85, "B2GP-PLYP-D3(BJ)": 0.63, "CCSD(T)": 0.8}, {"member": "e⁻ + BiF4 → BiF3⁻ + F", "ωB97M-V": -0.61, "PBE0-D3(BJ)": -0.53, "r²SCAN-D4": -0.26, "B2GP-PLYP-D3(BJ)": -0.65, "CCSD(T)": -0.55}, {"member": "e⁻ + SF4 → SF3⁻ + F", "ωB97M-V": 1.12, "PBE0-D3(BJ)": 1.11, "r²SCAN-D4": 1.27, "B2GP-PLYP-D3(BJ)": 0.97, "CCSD(T)": 1.07}, {"member": "e⁻ + SeF4 → SeF3⁻ + F", "ωB97M-V": 0.67, "PBE0-D3(BJ)": 0.69, "r²SCAN-D4": 0.9, "B2GP-PLYP-D3(BJ)": 0.62, "CCSD(T)": 0.76}, {"member": "e⁻ + TeF4 → TeF3⁻ + F", "ωB97M-V": 1.3, "PBE0-D3(BJ)": 1.3, "r²SCAN-D4": 1.56, "B2GP-PLYP-D3(BJ)": 1.32, "CCSD(T)": 1.51}, {"member": "e⁻ + ClF4 → ClF3⁻ + F", "ωB97M-V": -2.95, "PBE0-D3(BJ)": -2.83, "r²SCAN-D4": -2.54, "B2GP-PLYP-D3(BJ)": -3.04, "CCSD(T)": -2.97}, {"member": "e⁻ + BrF4 → BrF3⁻ + F", "ωB97M-V": -2.23, "PBE0-D3(BJ)": -2.12, "r²SCAN-D4": -1.84, "B2GP-PLYP-D3(BJ)": -2.25, "CCSD(T)": -2.15}, {"member": "e⁻ + IF4 → IF3⁻ + F", "ωB97M-V": -0.87, "PBE0-D3(BJ)": -0.81, "r²SCAN-D4": -0.52, "B2GP-PLYP-D3(BJ)": -0.87, "CCSD(T)": -0.65}, {"member": "e⁻ + XeF4 → XeF3⁻ + F", "ωB97M-V": -2.04, "PBE0-D3(BJ)": -1.85, "r²SCAN-D4": -1.58, "B2GP-PLYP-D3(BJ)": -2.03, "CCSD(T)": -1.76}], "agreement": {"margin": 0.05, "all methods": {"on_each_member's_sign": {"agree": 30, "disagree": 3}, "on_each_pair's_order": {"agree": 488, "disagree": 26, "too_close_to_tell": 14}}, "PBE0-D3(BJ) against ωB97M-V": {"on_each_member's_sign": {"agree": 33, "disagree": 0}, "on_each_pair's_order": {"agree": 509, "disagree": 7, "too_close_to_tell": 12}, "mean_difference": 0.118, "mean_absolute_difference_as_percent_of_the_mean_size": 6.2, "mean_absolute_difference_in_changes_between_members_as_percent_of_their_mean_size": 6.2}, "r²SCAN-D4 against ωB97M-V": {"on_each_member's_sign": {"agree": 30, "disagree": 3}, "on_each_pair's_order": {"agree": 493, "disagree": 21, "too_close_to_tell": 14}, "mean_difference": 0.526, "mean_absolute_difference_as_percent_of_the_mean_size": 23.4, "mean_absolute_difference_in_changes_between_members_as_percent_of_their_mean_size": 16.1}, "B2GP-PLYP-D3(BJ) against ωB97M-V": {"on_each_member's_sign": {"agree": 33, "disagree": 0}, "on_each_pair's_order": {"agree": 511, "disagree": 5, "too_close_to_tell": 12}, "mean_difference": 0.0352, "mean_absolute_difference_as_percent_of_the_mean_size": 3.8, "mean_absolute_difference_in_changes_between_members_as_percent_of_their_mean_size": 4.5}, "CCSD(T) against ωB97M-V": {"on_each_member's_sign": {"agree": 33, "disagree": 0}, "on_each_pair's_order": {"agree": 511, "disagree": 6, "too_close_to_tell": 11}, "mean_difference": 0.0852, "mean_absolute_difference_as_percent_of_the_mean_size": 5.5, "mean_absolute_difference_in_changes_between_members_as_percent_of_their_mean_size": 5.1}}}]}